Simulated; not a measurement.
{"formula": "C8H12Li2N2O13", "space_group": "P2_1/m", "property": "surface energy and band edges", "of": {"face": "(0 1 0)", "termination": "2 H, with C2HO2 at 0.20 Å beneath it as cut"}, "method": {"name": "r²SCAN+rVV10 on a slab, with HSE06 for the band edges that are marked so", "program": "dft", "known_error": "In our tests on ten faces, ionisation energies were on average 0.4 eV off in HSE06 and 0.8 in r²SCAN, and up to 1.1 and 1.7 too low (MgO), and seven faces' affinities 0.3 and 0.4 eV off on average, and up to 0.9 and 1.2; the surface energy is untested."}, "notes": ["The band edges are the crystal's own, and leave out the face's states in the gap.", "Layers, chains or molecules can stay where the learned potential left them, with forces under the limit, so the outer atoms' moves are unsure.", "The cut breaks 7.3 C–O (1.28 to 1.29 Å) bonds per nm², besides 7.3 H···O (1.74 to 1.81 Å) hydrogen bonds, for the two new faces together.", "The slab is bare and stoichiometric. A learned potential (PET-OMat) chose its cut and starting positions, from which r²SCAN+rVV10 relaxed it, with its middle held. A reconstruction may have been missed.", "The remaining notes are on the crystal's structure and ground state.", "The gap in r²SCAN+rVV10 is typically 20 to 30% too narrow, by our tests."], "caution": "Some of these results are doubtful; see the notes after them.", "structure": {"cell": {"a": 6.543, "b": 11.661, "c": 8.536, "beta": 99.93}, "sites": [["Li", "2e", 0.1259, 0.25, 0.4483], ["Li", "2e", 0.6645, 0.25, 0.4406], ["C", "4f", 0.1733, 0.0469, 0.9102], ["C", "4f", 0.256, 0.1505, 0.0103], ["C", "4f", 0.3882, 0.1506, 0.1597], ["C", "4f", 0.4879, 0.0519, 0.2627], ["O", "2e", 0.4357, 0.25, 0.5849], ["O", "2e", 0.9117, 0.25, 0.2374], ["O", "2e", 0.9213, 0.25, 0.6016], ["O", "4f", 0.0666, 0.0641, 0.7788], ["O", "4f", 0.1594, 0.0857, 0.4214], ["O", "4f", 0.2192, 0.5537, 0.9656], ["O", "4f", 0.3823, 0.5757, 0.6204], ["O", "4f", 0.4383, 0.5526, 0.2212], ["N", "2e", 0.196, 0.25, 0.9416], ["N", "2e", 0.4489, 0.25, 0.2265], ["H", "4f", 0.0324, 0.6844, 0.3298], ["H", "4f", 0.0605, 0.0372, 0.3525], ["H", "4f", 0.1297, 0.6835, 0.8292], ["H", "4f", 0.2372, 0.0334, 0.4986], ["H", "4f", 0.3305, 0.5552, 0.1061], ["H", "4f", 0.4685, 0.1835, 0.6533]], "relaxed_in": "r²SCAN+rVV10", "starting_structure": "a measured one from the Crystallography Open Database", "slab": {"atoms": 148, "thickness_A": 23.3, "surface_cell": {"a": 6.54, "b": 8.54, "gamma": 99.9}}}, "values": {"surface_energy_J_per_m2": 0.4, "ionisation_energy_eV": 8.38, "electron_affinity_eV": 5.52, "ionisation_energy_hse06_eV": 9.3, "electron_affinity_hse06_eV": 5.22, "gap_at_face_eV": 2.53, "filled_surface_states_above_valence_top_eV": 0.33, "tensile_surface_stress_averaged_over_directions_N_per_m": 0.3, "outer_atoms_move_out_from_slab_middle_A": {"H": {"least": -0.16, "greatest": -0.03}}}, "ground_state": {"method": "r²SCAN+rVV10", "program": "dft", "energy_above_hull_meV_per_atom": 116, "magnetic_order": "none"}, "notes_on_the_results": {"notes": ["Relaxing forms new C–O bonds of 1.28 Å in place of severed ones.", "It moves H atoms by up to 3.0 Å, so the values are of a face that has rearranged, and may no longer end as it was cut.", "Another cut of this face gives 0.4 J/m².", "The remaining notes are on the crystal's structure and ground state.", "Its volume ends 7% smaller than in the measured structure from which it began. The calculation leaves out thermal and zero-point expansion."]}, "run_times": {"this_property": ["The learned potential PET-OMat, first guess at the structure, which DFT may not use (74 atoms): 54 s on 4 vCPUs (AMD EPYC).", "The learned potential PET-OMat, screening and relaxations of candidate slabs, 5 runs: from 9 s (at most 128 atoms) to 17 min (at most 200 atoms, 5 faces) on 16 vCPUs, summing to 38 min.", "r²SCAN+rVV10 relaxation in a fixed cell, 10 runs (cell with vacuum): from 28 s (74 atoms, 6 k-points, 16 steps) to 1.7 min (148 atoms, 4 k-points, 16 steps) on 16 vCPUs, summing to 11 min.", "r²SCAN+rVV10 single point, 18 runs: from 7 s (74 atoms, 4 k-points, cell with vacuum) to 73 s (148 atoms, 4 k-points, cell with vacuum) on 16 vCPUs, summing to 7.5 min.", "r²SCAN+rVV10 single point with band energies, 7 runs: from 5 s (74 atoms, 12 k-points, bands at 1 k-point) to 1.7 min (222 atoms, 6 k-points, bands at 12 k-points, cell with vacuum) on 16 vCPUs, summing to 6.0 min.", "HSE06 single point with band energies (74 atoms, 20 k-points, bands at 3 k-points): 69 s on 32 vCPUs (Intel Xeon).", "HSE06 single point, 5 runs (4 k-points, cell with vacuum): from 22 s (74 atoms) to 4.0 min (148 atoms) on 16 vCPUs, summing to 8.0 min.", "Together these used 19 vCPU-hours.", "These runs were for 5 cuts of its faces together."]}}